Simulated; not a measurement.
{"conductor": "Al3Ti (D022)", "grain_boundary": "asymmetric 64° boundary (-2 1 -15)/(6 -3 5)", "series": ["Asymmetric high-angle grain boundaries in Al3Ti (D022)"], "method_of_the_energies": "Plane-wave PAW DFT in our DFT code, at 0 K, without vibrations or spin–orbit coupling. The periodic cell has 232 atoms, and two boundaries about 16 Å apart, which an inversion makes alike. r²SCAN relaxed its atoms (to 0.015 eV/Å, on a coarser mesh, and without the program's test for saddles) and its third vector. The energies are single points on a mesh of 18 k-points in the whole zone, in a single layer along the normal, with a Gaussian smearing of 0.15 eV extrapolated to none, and with the search for lower electronic states on. Those in PBEsol and RPBE are on r²SCAN's structures, scaled evenly to each method's own bulk volume. The plane waves fade out smoothly around 450 eV in r²SCAN, 450 eV in PBEsol and 450 eV in RPBE. The boundary's energy is the excess over the perfect crystal, on the same k-points in the plane, so that much of their error cancels.", "method_of_the_resistance": "Landauer transmission at zero bias between two semi-infinite perfect crystals, from plane-wave PAW DFT in our DFT code, in r²SCAN, PBEsol and LAK (the meta-GGA of Lebeda, Aschebrock and Kümmel), all on one structure. The junction's potential comes from a slab of 339 atoms, with about 15 Å or more of each crystal, k-points that span 38 Å or more, a Gaussian smearing of 0.1 eV and no search for lower electronic states. Each crystal's potential comes from a bulk run of its own. The plane waves fade out smoothly around 360 eV in r²SCAN, 330 eV in PBEsol and 570 eV in LAK. The conductance per area, G, is averaged over the electrons' energies at 300 K, with the atoms at rest, and is summed over 50 inequivalent k-points in r²SCAN, on a fixed mesh of 12×8. With G₁ and G₂ the perfect crystals' ballistic conductances, the specific resistance is 1/G − (1/G₁ + 1/G₂)/2, a formula that takes the arriving electrons' directions to be randomised. 1 fΩ m² is 10⁻¹⁵ Ω m². The junction is one boundary of the periodic cell, cut midway to the next on each side, and not relaxed again. The program's second, refined self-consistent run was left out.", "structure_found_by": "Learned potentials only proposed the structures. 4 independent searches, and one more from their best, made 21,626 trials on the learned NEP89 and PET-MAD-XS, many with annealing, that varied the grains' slide and the boundary's number of atoms, and exchanged unlike atoms, at the crystal's own composition. The learned PET-MAD ranked the best, and another learned potential annealed the lowest again. r²SCAN relaxed 13 candidates, and this is the lowest that ended soundly, as the relaxation's mesh ranked them. No larger repeat was tried, and the search kept the boundary to a layer about 10 Å thick.", "tests": "These tests began from our usual meshes, which have a single layer of k-points along the normal. We tested one randomly drawn high-angle boundary in each of nine conductors, in r²SCAN. Grains about 1.7 times as thick changed the energy by at most 3%. Outside MoSi2, they changed the resistance by 4% in Cu and by under 2% in the rest. In six, 18 Å of each crystal in place of 11, and a finer sum over k-points, each changed the resistance by under 1%. MoSi2's changed by 7% with a longer slab and by 2% with a finer sum. Searches twice as long, from other seeds, changed the energy by at most 1.9% for eight boundaries in elemental metals and eight in compounds, but two of their resistances by 5 and 9%. For one boundary each in CoAl, RhAl, IrAl, NiSi and NiSi2, 22 Å of each crystal in place of 15 changed the resistance by at most 0.4%, though a crystal's potential had strayed by up to 0.5 eV. On 15 ordered grain boundaries in 11 conductors, 25 Å of each crystal in the slab changed the resistance by at most 0.5%. As a second code, SIESTA with TBtrans repeated 21 of our smaller general boundaries and faults in PBEsol, on the same structures and by the same formula. Of those, 9 had guests, and all were drawn at random. Our DFT code's whole resistance differed from SIESTA's by a median 0.9%, and by at most 19%.", "lab_check": "We found no usable measurement of the resistance of a boundary or fault in such a compound. On elemental metals' clean boundaries this method missed its lab check, as in earlier studies, since real polycrystals resisted up to several times as much. These energies haven't been compared with measurements.", "geometry": {"chosen": "At random, from the boundaries with unlike planes on the two sides that fit a small periodic cell, are turned by over 15° and lie over 10° from a symmetric one. Those angles are the ordered crystal's, and not its underlying fcc lattice's. Boundaries whose cell can't have both a centre of inversion and the crystal's composition were passed over. It stands for a general boundary, but isn't a draw from a real film's.", "lower grain": {"plane": "(-2 1 -15)", "along_x": "[-1 -2 0]"}, "upper grain": {"plane": "(6 -3 5)", "along_x": "[-1 -2 0]"}, "disorientation_deg": 64, "that_smallest_equivalent_rotation's_axis_from_the_boundary's_normal_deg": 65, "largest_strain_of_either_grain_in_the_plane_percent": 0.04, "r²SCAN_lattice_constants_A": [3.825, 3.825, 8.561]}, "doubts": ["Some of these results are doubtful; see the notes after them."], "energy_J_m2": {"r²SCAN": 1.24, "PBEsol": 1.17, "RPBE": 1.07}, "resistance": {"r²SCAN": {"specific_resistance_fOhm_m2": 2.88, "conductance_per_fOhm_m2": 0.2076, "perfect_crystal's_ballistic_conductance_per_fOhm_m2": {"lower grain": 0.506, "upper grain": 0.525}, "percent_of_channels_reflected": {"lower grain": 58.9, "upper grain": 60.5}, "percent_that_must_reflect_for_want_of_a_channel_at_the_same_wavevector_of_this_cell": {"lower grain": 8.0, "upper grain": 11.0}, "change_in_the_resistance_on_every_other_k_point_percent": 0.2}, "PBEsol": {"specific_resistance_fOhm_m2": 2.87, "conductance_per_fOhm_m2": 0.2076, "perfect_crystal's_ballistic_conductance_per_fOhm_m2": {"lower grain": 0.505, "upper grain": 0.523}, "percent_of_channels_reflected": {"lower grain": 58.9, "upper grain": 60.3}, "percent_that_must_reflect_for_want_of_a_channel_at_the_same_wavevector_of_this_cell": {"lower grain": 8.0, "upper grain": 11.0}, "change_in_the_resistance_on_every_other_k_point_percent": 0.1}, "LAK": {"specific_resistance_fOhm_m2": 2.85, "conductance_per_fOhm_m2": 0.2088, "perfect_crystal's_ballistic_conductance_per_fOhm_m2": {"lower grain": 0.508, "upper grain": 0.526}, "percent_of_channels_reflected": {"lower grain": 58.9, "upper grain": 60.3}, "percent_that_must_reflect_for_want_of_a_channel_at_the_same_wavevector_of_this_cell": {"lower grain": 8.0, "upper grain": 11.0}, "change_in_the_resistance_on_every_other_k_point_percent": 0.3}}, "its_range_across_methods_as_percent_of_their_mean": 0.7, "resistivity_that_one_such_boundary_across_a_line_every_10_nm_would_add_uOhm_cm": {"r²SCAN": 28.8, "PBEsol": 28.7, "LAK": 28.5}, "resistance_over_that_of_a_wall_that_scatters_every_electron_at_random": {"r²SCAN": 1.5, "PBEsol": 1.5, "LAK": 1.5}, "copper_by_the_same_methods": {"of": "the mean of six asymmetric high-angle grain boundaries", "specific_resistance_fOhm_m2": {"r²SCAN": 0.185, "PBEsol": 0.184, "LAK": 0.19}, "this_one's_over_that": {"r²SCAN": 16, "PBEsol": 16, "LAK": 15}}, "another_form_of_this_boundary": {"about": "In r²SCAN, the highest form on which one of the searches ended, as the relaxation's mesh ranked them.", "energy_J_m2": 1.27, "specific_resistance_fOhm_m2": 2.64}, "the_boundary": {"about": "In r²SCAN, against the perfect crystal with as many atoms. An atom is disturbed if its dozen or so nearest neighbours lie, as a root mean square, over 0.27 Å from their places on either side, where one of the wrong element counts as missing.", "repeat's_area_A2": 115.7, "excess_volume_A3_per_A2": 0.24, "disturbed_atoms_per_nm2": 40.6, "thickness_of_their_layer_A": 8.4, "change_in_pairs_within_3.35_A_per_nm2": {"Al–Al": -4.3, "Al–Ti": -9.5, "Ti–Ti": 3.5}, "shortest_distances_A": {"Al–Al": {"here": 2.54, "in_the_bulk": 2.7}, "Al–Ti": {"here": 2.58, "in_the_bulk": 2.7}, "Ti–Ti": {"here": 2.79, "in_the_bulk": 3.82}}, "roomiest_hole's_distance_to_its_atoms_A": {"here": 2.26, "in_the_bulk": 1.92}}, "structure": {"repeat_in_the_plane_A": [[8.5522, 0.0, 0.0], [4.2761, 13.5295, 0.0]], "lower_crystal": {"fills_the_heights_below_A": -0.068, "vectors_A": [[-8.5522, 0.0, 0.0], [-4.2761, -13.5295, 0.0], [-3.4209, 1.6232, 0.5412]], "atoms_A": [["Ti", 4.276, 0.0, 0.0], ["Al", 4.276, 1.356, -4.059], ["Al", 2.566, 1.489, -1.759], ["Al", 3.421, -0.945, -2.571]]}, "atoms_between_A": [["Ti", 4.276, 0.0, 0.0], ["Al", 3.42, 7.164, 0.141], ["Al", 6.844, 0.799, 0.274], ["Al", 5.976, 7.988, 0.387], ["Ti", 0.856, 1.618, 0.543], ["Al", 8.555, 8.808, 0.66], ["Al", 3.426, 2.427, 0.828], ["Al", 11.111, 9.608, 0.94], ["Ti", 5.997, 3.223, 1.079], ["Al", 5.109, 10.433, 1.199], ["Al", 8.568, 4.044, 1.357], ["Al", 7.693, 11.263, 1.479], ["Ti", 2.574, 4.85, 1.623], ["Al", 10.252, 12.046, 1.771], ["Al", 5.125, 5.649, 1.873], ["Al", 4.266, 12.869, 2.038], ["Ti", 7.713, 6.482, 2.128], ["Al", 2.556, 0.171, 2.303], ["Al", 10.282, 7.294, 2.395], ["Al", 5.136, 0.961, 2.595], ["Ti", 4.253, 8.084, 2.728], ["Al", 6.807, 8.973, 2.821], ["Al", 7.689, 1.776, 2.838], ["Al", 1.74, 2.62, 3.152], ["Ti", 9.402, 9.742, 3.272], ["Al", 4.3, 3.379, 3.428], ["Al", 3.397, 10.551, 3.476], ["Al", 6.87, 4.199, 3.628], ["Ti", 5.959, 11.427, 3.76], ["Al", 9.436, 5.001, 3.909], ["Al", 8.537, 12.272, 4.025], ["Al", 3.456, 5.757, 4.196], ["Al", 5.916, 6.594, 4.292], ["Al", 8.514, 7.51, 4.418], ["Ti", 11.093, 12.945, 4.421], ["Al", 0.805, 0.41, 4.533], ["Ti", 3.377, 1.241, 5.036], ["Al", 2.579, 8.183, 5.083], ["Al", 5.049, 9.053, 5.124], ["Al", 6.009, 1.864, 5.149], ["Al", 7.575, 9.999, 5.245], ["Ti", 8.52, 2.902, 5.419], ["Al", 10.279, 10.699, 5.852], ["Al", 4.251, 11.372, 5.98], ["Ti", 5.364, 4.224, 6.009], ["Al", 6.703, 12.48, 6.117], ["Al", 7.559, 5.908, 6.184], ["Al", 2.612, 4.029, 6.256], ["Al", 9.36, 13.303, 6.764], ["Ti", 9.011, 8.451, 6.769], ["Al", 4.62, 6.581, 6.854], ["Al", 7.673, 0.186, 6.884], ["Al", 1.503, 1.635, 7.056], ["Al", 6.421, 8.654, 7.334], ["Al", 8.252, 10.94, 7.654], ["Al", 7.029, 2.506, 7.702], ["Ti", 3.73, 9.027, 7.727], ["Al", 10.644, 6.655, 7.788], ["Ti", 8.916, 4.467, 7.861], ["Al", 4.351, 2.327, 7.884], ["Al", 5.517, 11.195, 8.318], ["Ti", 7.247, 13.451, 8.485], ["Al", 6.264, 4.901, 8.509], ["Al", 8.055, 6.962, 8.791], ["Al", 11.449, 11.582, 8.906], ["Al", 9.928, 9.284, 9.092], ["Ti", 3.691, 5.048, 9.21], ["Al", 0.398, 0.289, 9.211], ["Al", 2.074, 2.701, 9.372], ["Al", 5.378, 7.364, 9.541], ["Ti", 6.261, 0.591, 9.67], ["Ti", 7.249, 9.52, 9.748], ["Al", 8.889, 11.864, 10.04], ["Al", 8.017, 2.971, 10.086], ["Al", 9.751, 5.271, 10.255], ["Al", 2.917, 7.532, 10.414], ["Ti", 4.462, 9.863, 10.543], ["Al", 5.394, 3.233, 10.693], ["Al", 6.26, 12.094, 10.747], ["Al", 3.761, 0.929, 10.794], ["Ti", 7.138, 5.622, 10.976], ["Al", 8.862, 7.852, 11.325], ["Al", 12.225, 12.425, 11.434], ["Al", 10.524, 10.153, 11.482], ["Ti", 1.172, 1.209, 11.614], ["Al", 2.893, 3.522, 11.734], ["Al", 4.567, 5.797, 11.815], ["Al", 6.248, 8.148, 12.021], ["Ti", 7.976, 10.429, 12.282], ["Al", 7.109, 1.482, 12.295], ["Al", 9.708, 12.736, 12.365], ["Al", 8.854, 3.797, 12.519], ["Ti", 2.004, 6.105, 12.69], ["Al", 3.695, 8.379, 12.855], ["Al", 5.383, 10.678, 12.984], ["Al", 7.138, 13.004, 13.13], ["Ti", 4.571, 1.777, 13.209], ["Al", 6.26, 4.049, 13.253], ["Al", 7.975, 6.344, 13.495], ["Al", 9.699, 8.668, 13.721], ["Ti", 11.402, 10.974, 13.827], ["Al", 4.545, 13.269, 13.886], ["Al", 2.003, 2.026, 14.036], ["Al", 3.717, 4.35, 14.161], ["Ti", 5.412, 6.637, 14.283], ["Al", 7.115, 8.927, 14.482], ["Al", 8.845, 11.246, 14.665], ["Al", 6.275, 0.021, 14.738], ["Ti", 7.967, 2.301, 14.787], ["Al", 9.693, 4.611, 14.963], ["Al", 2.856, 6.906, 15.138], ["Al", 4.548, 9.201, 15.29], ["Ti", 6.258, 11.504, 15.407], ["Al", 3.709, 0.284, 15.555], ["Al", 5.414, 2.579, 15.632], ["Al", 7.11, 4.87, 15.732], ["Ti", 8.834, 7.18, 15.939]], "upper_crystal": {"fills_the_heights_above_A": 16.007, "vectors_A": [[8.5522, 0.0, 0.0], [4.2761, 13.5295, 0.0], [2.5657, -4.3298, 0.5412]], "atoms_A": [["Ti", 0.282, 7.18, 15.939], ["Al", 0.282, 3.121, 17.292], ["Al", -1.428, 4.88, 15.804], ["Al", -0.573, 5.691, 18.239]]}}, "notes_on_the_results": {"doubts": ["In r²SCAN another form, within 0.03 J/m² of this one, resists 8% less."]}, "run_times": ["r²SCAN relaxation of the bulk, in our DFT code (4 atoms): 11 s on one H100.", "search for the boundary's low forms, on the learned potentials NEP89, PET-MAD-XS and PET-MAD, 5 runs: 5,447 to 5,464 s each on 32 vCPUs (AMD EPYC, Intel Xeon).", "anneals by molecular dynamics, and relaxations with a learned potential, and not DFT, 3 runs (224 to 232 atoms): 336 to 452 s each on one shared H100.", "r²SCAN relaxation of a form of the boundary, in our DFT code, 13 runs (224 to 236 atoms): 10 to 17 s each on one H100.", "r²SCAN single points of the grains' perfect crystals, in our DFT code, 2 runs (4 atoms): 6 to 12 s each on one H100.", "r²SCAN single point of the bicrystal, in our DFT code, 2 runs (232 atoms): 39 to 60 s each on one H100.", "PBEsol relaxation of the bulk, in our DFT code (4 atoms): 91 s on 16 vCPUs (AMD EPYC).", "PBEsol single point of the bicrystal, in our DFT code (232 atoms): 680 s on 16 vCPUs (AMD EPYC 9755).", "PBEsol single points of the grains' perfect crystals, in our DFT code (4 atoms): 30 s on 16 vCPUs (AMD EPYC 9755).", "RPBE relaxation of the bulk, in our DFT code (4 atoms): 50 s on 16 vCPUs (Intel Xeon).", "RPBE single point of the bicrystal, in our DFT code (232 atoms): 1,252 s on 16 vCPUs (Intel Xeon).", "RPBE single points of the grains' perfect crystals, in our DFT code (4 atoms): 51 s on 16 vCPUs (Intel Xeon).", "r²SCAN transmission in our DFT code, 2 runs (339 atoms): 129 to 131 s each on one H100.", "PBEsol transmission in our DFT code (339 atoms): 116 s on one H100.", "LAK transmission in our DFT code (339 atoms): 240 s on one H100."]}